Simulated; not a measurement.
{"formula": "MgCo4Ge6", "space_group": "I-42m", "property": "Bader charges", "method": {"name": "r²SCAN, with Bader's analysis of the density", "program": "our DFT code", "known_error": "In our tests on over 100 crystals, our DFT code's and VASP's mean charges of an element differed by 0.01 e in the median, and by about 0.3 e at most, in perchlorates, where our DFT code's match a calculation with all the electrons."}, "notes": ["A Bader charge is not an oxidation state: in a salt it's usually smaller, and in an alloy it also counts how the atoms share the space.", "Our own script averages the atoms' charges, and gives any maximum of the density on a bond between two like atoms of a non-metal or metalloid to those atoms.", "Electrons between the atoms, as in an electride, count as an atom's unless the density has a maximum there."], "structure": {"cell": {"a": 6.102, "c": 8.602}, "sites": [["Mg", "2a", 0, 0, 0], ["Co", "8i", 0.1807, 0.1807, 0.4211], ["Ge", "4c", 0, 0.5, 0], ["Ge", "8i", 0.1662, 0.1662, 0.7055]], "relaxed_in": "r²SCAN", "starting_structure": "a calculated one from the Materials Project"}, "values": {"mean_charges_e": {"Mg": 1.63, "Co": -0.43, "Ge": 0.01}, "mean_basin_volumes_Å3": {"Mg": 6.1, "Co": 12.9, "Ge": 17.0}}, "ground_state": {"method": "r²SCAN", "program": "our DFT code", "energy_above_hull_meV_per_atom": 0, "magnetic_order": "none"}, "run_times": {"this_property": ["Our DFT code, r²SCAN single point with Bader charges (11 atoms, 8×8×8 k-mesh): 46 s on 4 vCPUs (AMD EPYC)."]}}